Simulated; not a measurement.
{"step": "WCl6* + SiI3* → WCl5* + SiClI3*", "face": "tetragonal WSi₂(112)", "about": "Part of a network of reactions for the thermal atomic layer deposition of WSi2 on itself. The slab was cut from the crystal at rev-vdW-DF2's lattice (a = 3.226, c = 7.858 Å), and is 8.4 Å thick, with its lowest 57% of atoms held and Si outermost. In rev-vdW-DF2 it had the lowest surface energy of 19 endings of 9 low-index faces that aren't polar, each in its smallest cell, at chemical potentials midway between those of the film's equilibria with its two neighbouring solids. In rev-vdW-DF2's tests of this slab with Cl, CO and an adatom, a finer k-mesh than the energies' moved an energy of adsorption by up to 0.005 eV (0.3%), a wider cell (where the site was the same) by 0.04 eV (2.4%), and more held layers by 0.09 eV (5.5%), where the percentages are of those energies' mean size. Its outer atoms shift off their symmetric places, in patterns that lie within 0.02 eV a cell of one another. The film is taken to be this form of the crystal, though it may grow in another, or be amorphous.", "method": "Plane-wave PAW DFT in our DFT code. rev-vdW-DF2 made the structures and vibrations, from starts that learned potentials proposed, and r²SCAN+rVV10, optB88-vdW and RPBE are single points on those structures. optB88-vdW is close kin to rev-vdW-DF2, so their agreement shows little, and RPBE has no dispersion, so it binds large fragments too weakly. A star marks what is adsorbed. Each fragment is alone in its cell on a clean face, where a film that grows is crowded and rough. Energies are electronic, with no zero-point energy unless they say so. The slab is W32Si80, with its lowest 64 atoms held, in a cell of 1.66 nm² by 27.5 Å, with a dipole correction. Its k-mesh is 2×2 shifted for structures and 3×3 shifted for energies, which are extrapolated from a Gaussian smearing of 0.2 eV. Each energy had a search for lower electronic states. rev-vdW-DF2's also tested for a magnet, and the other methods have spin only where it found one. Wavenumbers are with the slab held still, so by the reduced mass the stretch of a bond to one of its atoms is too low, by up to about half where that atom is much the lighter. Reactants and products are each at their lowest found, and apart, from runs that aren't among those timed here. For a metal complex that any cycle doses, a whole silane, H2, O2, O3 and N2O, that is only among the forms in which it lands from the gas. Atoms count as bonded within 1.22 times the sum of their covalent radii plus 0.1 Å, and hollows of different stacking aren't told apart.", "search": "The learned potential PET-MAD began 36 scans and 80 guesses with the bonds half made, and refined the lowest, which it also tried at 24 other places. Another learned potential climbed from 32 copies of the lowest tops. DFT tried 1 of the lowest paths, and a lower one may exist. Moves between sites and conformers are taken to be faster than the step. One calculator jumped between all these structures, which is the likely cause of any warning on its trajectory's energy.", "known_errors": ["Against 15 barriers of small molecules on Ru, Rh, Ir and NiAl, derived from measurements (three are those of functionals that match molecular beams, one of them RPBE), the mean absolute error was 0.41 eV (46% of the mean size) in rev-vdW-DF2, 0.50 (55%) in r²SCAN+rVV10, 0.35 (39%) in optB88-vdW and 0.16 (18%) in RPBE. On average rev-vdW-DF2 put the 7 from the gas 0.56 eV (77%) too low, the 5 splittings on the surface 0.29 eV (31%) too low and the 3 recombinations 0.28 eV (22%) too high. In rev-vdW-DF2, 29 differences between them of over 0.2 eV (0.87 on average) were 58% off, and 86% had the right sign. So rev-vdW-DF2 missed our pass mark (0.2 eV and 25%, with differences under 50% off and 85% right in sign). RPBE met it. Trends between faces are barely tested. No measured case had a halogen, a precursor or a large ligand, or was on Mo or a silicide.", "In all 26 whole reactions that were checked against tabulated enthalpies (of metal halides, carbonyls and RuO₄), all four methods put the way from the gaseous precursor to the film too far uphill, by a mean 1.6 to 1.9 eV a molecule (47% to 57% of the mean size). Their spread doesn't show this error, and how it's shared among the steps is unknown.", "A random 162 steps were searched again on PET-MAD alone, about three times as hard and from another seed. In rev-vdW-DF2 its top was over 0.1 eV lower (about 14% of a typical barrier) in 24, and that much higher in 11. Only 10 of the lower ones were converged saddles that lead to the products, and those were at most 0.5 eV lower.", "As a test of the program alone, VASP made r²SCAN+rVV10 single points on the same structures for 1099 steps of smaller fragments without spin. Its barriers differed from our DFT code's by a mean 0.004 eV (0.6% of their mean size), and by at most 0.03."], "outcome": "On the lowest proposed path DFT couldn't converge this step's saddle, so the barrier is only an estimate, which may be too high or too low. The top is no stationary point: DFT relaxed it with its reacting coordinates held where PET-MAD's path was highest, and with springs on any other bond within the adsorbate that was about to part. ", "reaction_energy_eV": {"r²SCAN+rVV10": -0.13, "optB88-vdW": -0.23, "RPBE": 0.33, "signs": "differ, but only by RPBE's"}, "in_rev-vdW-DF2": {"apart": {"WCl6*": "Cl to 1 Si (×2)", "SiI3*": "Si to 1 Si", "WCl5*": "W to 2 Si and 1 W; Cl to 1 Si (×4)", "SiClI3*": "Cl to 1 Si; I to 1 Si"}, "at_the_top": {"bonds_to_the_slab_Å": {"Cl7–Si(s)": [2.21], "Si9–Si(s)": [2.38], "I10–Si(s)": [3.04], "I10–W(s)": [3.04]}, "own_bonds_Å": {"W1–Cl2": 2.41, "W1–Cl3": 2.3, "W1–Cl4": 2.26, "W1–Cl5": 2.33, "W1–Cl6": 2.31, "W1–Cl7": 2.64, "I8–Si9": 2.46, "Si9–I10": 2.76, "Si9–I11": 2.48}, "bader_charge_e": -1.17, "bader_charges_e": {"W1": 2.03, "Cl2": -0.58, "Cl3": -0.46, "Cl4": -0.43, "Cl5": -0.52, "Cl6": -0.47, "Cl7": -0.68, "I8": -0.37, "Si9": 0.94, "I10": -0.27, "I11": -0.37}, "work_function_eV": {"clean": 4.64, "with_it": 5.26}, "d_band_centre_of_the_bonded_atoms_when_clean_eV": -0.3, "moment_of_the_cell_μB": 1.41, "largest_move_of_a_slab_atom_Å": 0.51, "wavenumbers_cm-1": "62i 12 21 29 33 39 40 43 48 50 63 70 77 82 94 103 111 117 122 143 146 149 158 176 185 257 259 305 339 349 363 373 395", "structure_Å": "W1 0.00 0.00 3.88; Cl2 -0.69 1.69 2.31; Cl3 -2.22 -0.17 4.46; Cl4 0.58 1.54 5.43; Cl5 2.00 -0.08 2.70; Cl6 0.64 -1.76 5.23; Cl7 -0.71 -1.93 2.23; I8 -1.66 4.72 4.19; Si9 -0.03 4.43 2.37; I10 0.57 7.06 1.85; I11 2.29 3.85 3.02; Si(s) -0.53 -1.67 0.04; Si(s) -0.42 4.46 0.03; W(s) 0.93 6.39 -1.10; Si(s) 0.10 8.83 -0.59"}}, "notes": ["WCl6* is taken as it lands from the gas, with no full bond from its W to the slab. A form with one may be much lower, and may be the one in which it lands on another face.", "SiClI3* is taken as it lands from the gas, with no full bond from its Si to the slab. A form with one may be much lower, and may be the one in which it lands on another face.", "Whatever has over nine atoms other than H is in a wider cell than the rest. Each energy is taken against its own cell's clean slab.", "Past the top further bonds part, to give WCl5* + SiClI2* + I*, so the path doesn't end at the equation's products, and any backward rate follows only from detailed balance."], "run_times": ["a search for a fragment's poses with the learned potential PET-MAD (119 atoms): 1,101 s on 16 vCPUs (AMD EPYC).", "a search for a step's saddles with the learned potential PET-MAD (123 atoms): 5,062 s on 16 vCPUs (AMD EPYC).", "rev-vdW-DF2 search for a saddle and its ends in our DFT code, with the learned potential PET-MAD choosing the steps, 2 runs (123 atoms): 1,161 to 9,259 s each on 16 vCPUs (AMD EPYC, Intel Xeon).", "rev-vdW-DF2 relaxation of a slab in our DFT code (112 atoms): 51 s on 16 vCPUs (AMD EPYC).", "rev-vdW-DF2 single point on a slab in our DFT code, with a search for lower electronic states, 2 runs (112 atoms): 35 to 368 s each on 16 vCPUs (AMD EPYC).", "r²SCAN+rVV10 single point on a slab in our DFT code, with a search for lower electronic states (112 atoms): 165 s on 16 vCPUs (AMD EPYC).", "optB88-vdW single point on a slab in our DFT code, with a search for lower electronic states (112 atoms): 110 s on 16 vCPUs (AMD EPYC).", "RPBE single point on a slab in our DFT code, with a search for lower electronic states (112 atoms): 62 s on 16 vCPUs (AMD EPYC).", "searches for saddles and their ends with a learned potential, and not DFT (123 atoms): 31 s on one shared H100.", "rev-vdW-DF2 single point on a slab in our DFT code, with a search for lower electronic states (123 atoms): 596 s on 32 vCPUs (Intel Xeon).", "r²SCAN+rVV10 single point on a slab in our DFT code, with a search for lower electronic states (123 atoms): 849 s on 32 vCPUs (Intel Xeon).", "optB88-vdW single point on a slab in our DFT code, with a search for lower electronic states (123 atoms): 451 s on 32 vCPUs (Intel Xeon).", "RPBE single point on a slab in our DFT code, with a search for lower electronic states (123 atoms): 307 s on 32 vCPUs (Intel Xeon).", "rev-vdW-DF2 force constants of an adsorbate by finite differences in our DFT code, 2 runs (123 atoms): 1,160 to 1,855 s each on 16 vCPUs (AMD EPYC, Intel Xeon)."]}